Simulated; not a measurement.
{"formula": "AgZn3InS5", "space_group": "P1", "property": "quasiparticle band gap", "method": {"name": "G₀W₀ from r²SCAN with the DFT code's correction for the incomplete basis, without phonons or spin–orbit coupling, but for the values that name the coupling", "program": "The DFT code, with the basis correction from", "known_error": "In our tests on 29 compounds of Ag, G₀W₀ from r²SCAN with the basis correction and the self-energy's diagonal alone missed 16 measured band gaps by 0.2 eV on average (by 7% in the median) and by 0.4 at worst, and was too wide in 4 and too narrow in 12. It lay from 0.27 eV below to 0.70 eV above the 13 measured optical gaps, which excitons can lower, and differed from them by 9% in the median. Spin–orbit coupling was included in those tests."}, "notes": ["For the gap with spin–orbit coupling, each band edge is moved as the coupling moves it in r²SCAN.", "Excitons absorb light below this gap: by some tens of meV in a covalent semiconductor, by up to several tenths of an eV in an oxide, and by 1 to 4 eV where molecular ions or separate groups, such as NO₂⁻ or VO₄³⁻, hold them."], "values": {"band_gap_eV": 2.81, "gap_type": "direct", "valence_top_at": "Γ", "conduction_bottom_at": "Γ", "least_direct_gap_eV": 2.81, "numerical_error_eV": 0.25, "quasiparticle_weight_at_valence_top": 0.77, "quasiparticle_weight_at_conduction_bottom": 0.8, "gap_between_the_same_states_in_r²SCAN_eV": 1.74, "gap_between_the_same_states_with_bare_exchange_eV": 8.9, "band_gap_with_spin_orbit_eV": 2.8, "least_direct_gap_with_spin_orbit_eV": 2.8}, "structure": {"cell": {"a": 6.433, "b": 6.788, "c": 10.397, "alpha": 70.84, "beta": 89.95, "gamma": 89.91}, "sites": [["Ag", "1a", 0, 0, 0], ["Ag", "1a", 0.498, 0.5224, 0.6046], ["Zn", "1a", 0.0013, 0.1942, 0.5921], ["Zn", "1a", 0.4951, 0.9396, 0.7926], ["Zn", "1a", 0.4966, 0.3366, 0.0077], ["Zn", "1a", 0.496, 0.1272, 0.4069], ["Zn", "1a", 0.9893, 0.3921, 0.2111], ["Zn", "1a", 0.9945, 0.8012, 0.4052], ["In", "1a", 0.4966, 0.7371, 0.1987], ["In", "1a", 0.9962, 0.603, 0.803], ["S", "1a", 0.3585, 0.8151, 0.3969], ["S", "1a", 0.3602, 0.1768, 0.5982], ["S", "1a", 0.3605, 0.3867, 0.2072], ["S", "1a", 0.3802, 0.6019, 0.8181], ["S", "1a", 0.3932, 0.0177, 0.9891], ["S", "1a", 0.8579, 0.9498, 0.785], ["S", "1a", 0.8591, 0.3456, 0.0143], ["S", "1a", 0.8622, 0.1266, 0.4004], ["S", "1a", 0.8807, 0.7168, 0.2165], ["S", "1a", 0.8926, 0.5239, 0.596]], "relaxed_in": "r²SCAN", "starting_structure": "a calculated one from the Materials Project"}, "ground_state": {"method": "r²SCAN", "program": "dft", "energy_above_hull_meV_per_atom": 15, "band_gap_eV": 1.74, "magnetic_order": "none"}, "notes_on_the_results": {"notes": ["On 16 k-points, with the screening and the empty bands cut off at 100 eV, G₀W₀'s gap is an unconverged 2.50 eV between the final edge states. Extrapolating the mesh, from 8 and 16 points, changes that by +0.04 eV. The DFT code's own correction for the incomplete basis, taken from two further runs on that finer mesh, one without it and one with it and with the program's own choice of bands and screening cutoff, changes it by +0.27 eV. The numerical error is about ±0.25 eV, mostly from the basis. The basis's share of that error isn't measured for this crystal, but is taken as 40% of the correction, and at least 0.25 eV.", "The compact d levels of Ag and Zn converge very slowly with the basis in GW, so where they form a band edge, the gap rests on the DFT code's correction for that basis, and may be off by a few tenths of an eV. Its accuracy isn't established for Zn, where the error may be larger.", "Spin–orbit coupling changes r²SCAN's gap by under 0.02 eV.", "As is usual, this G₀W₀ takes only the self-energy's diagonal, and linearises the quasiparticle equation. The weights Z are from the runs without the basis correction.", "The DFT code gives the quasiparticle levels and their correction for the basis, and our own scripts extrapolate them in k-points and interpolate them onto a denser mesh of k-points."]}, "run_times": {"this_property": ["G₀W₀@r²SCAN quasiparticle energies with their ground state, 2 runs (20 atoms, 1,072 bands, 100 eV screening cutoff): 30 s (8 k-points) and 66 s (16 k-points) on 16 vCPUs (AMD EPYC).", "r²SCAN single point with band energies (20 atoms, 24 k-points, bands at 6 k-points): 23 s on 4 vCPUs (Intel Xeon 6975P-C).", "G₀W₀@r²SCAN quasiparticle energies without the basis correction, with their ground state (20 atoms, 16 k-points, 1,072 bands, 100 eV screening cutoff): 15 min on 4 vCPUs (Intel Xeon).", "G₀W₀@r²SCAN quasiparticle energies with the basis correction, with their ground state (20 atoms, 16 k-points, 627 bands, 100 eV screening cutoff): 12 min on 4 vCPUs (Intel Xeon).", "r²SCAN+SOC single point with band energies (20 atoms, 24 k-points, with a search for the band edges over many further k-points): 4 s on one H100 GPU.", "Together these used 2.3 vCPU-hours and 4 s of an H100."]}}